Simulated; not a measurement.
{"stack_from_the_bottom_up": "Cu(111) | about 3 Cl atoms per nm² | Cu(111)", "subject": "The electrical resistance and the adhesion of a join that holds foreign atoms, such as an etch, a precursor or the air leaves, as at the floor of a via in a chip's wiring.", "series": ["Conductors on both sides of about 3 Cl atoms per nm² (what changes is the conductor)", "Cl between two crystals of Cu(111) (what changes is its amount)", "About 3 foreign atoms per nm² between two crystals of Cu(111) (what changes is their element)"], "method": {"structure": "Plane-wave PAW r²SCAN in our DFT code, at 0 K, with a smooth cutoff centred on 450 eV and no spin–orbit coupling. The slab has 119 atoms and 66 Å², with vacuum beyond it and a dipole correction. Its crystals share one plane lattice, at which each bulk was relaxed along the normal. Each lead's outer planes keep that bulk's spacing, and the upper ones move as one block. The rest was relaxed with 12 k-points in the plane and 0.2 eV of Gaussian smearing, without spin.", "search": "The learned potentials PET-MAD-XS and PET-MAD proposed forms, in 1,305 relaxations and short anneals. Those varied each crystal's translation and twin, the foreign atoms' places, and the number of each lead's atoms at its face (by whole formula units), which come from or go to its bulk. 3 of 4 independent searches ended within 0.01 J/m² of PET-MAD's lowest. r²SCAN relaxed 14 forms, and the lowest that kept both leads' crystals whole is given. The faces, their orientation and the repeat were chosen, and the foreign atoms were kept at the join and from forming a gas's molecules, so their loss wasn't tried.", "resistance": "Landauer transmission at zero bias between two semi-infinite perfect crystals, from plane-wave PAW DFT in our DFT code, in r²SCAN, PBEsol and LAK (the meta-GGA of Lebeda, Aschebrock and Kümmel), all on one structure. The junction's potential comes from a slab of 239 atoms, with about 15 Å or more of each crystal, k-points that span 38 Å or more, a Gaussian smearing of 0.1 eV and no search for lower electronic states. Each crystal's potential comes from a bulk run of its own. The plane waves fade out smoothly around 450 eV in r²SCAN, 390 eV in PBEsol and 570 eV in LAK. The conductance per area, G, is averaged over the electrons' energies at 300 K, with the atoms at rest, and is summed over 74 inequivalent k-points in r²SCAN, on a fixed mesh of 12×12. With G₁ and G₂ the perfect crystals' ballistic conductances, the specific resistance is 1/G − (1/G₁ + 1/G₂)/2, a formula that takes the arriving electrons' directions to be randomised. 1 fΩ m² is 10⁻¹⁵ Ω m².", "adhesion": "The work of separation is the least that was found for a cut at the join, with the foreign atoms free to take any place on either face, so a fast crack may need more. The leads' atoms only relax after each such move, though that can rebuild a face. None comes from or goes to the bulk on parting, so the faces keep any vacancies of the join. The potentials relaxed 875 partings, and r²SCAN their best 6. Those came from two independent searches, whose works agreed within 0.01 J/m². They tried other places for the foreign atoms only in cuts that ran among them or within about a plane of the nearest, though then from any depth, and only relaxed the other cuts. Each half keeps the stack's plane lattice, and was shaken and relaxed by r²SCAN, with no other search for reconstructions. The energies are single points with 28 k-points and 0.15 eV of smearing, extrapolated to none, each with a search for lower electronic states, which tries other magnetic orders in r²SCAN only. PBEsol and RPBE use r²SCAN's structures, scaled evenly to their own mean volume of the two leads."}, "checks_and_errors": {"resistance": "This method missed its lab check. On sharp joins of 27 pairs of elemental metals, the main method differed from the resistances measured in cold, mostly sputtered multilayers by a factor of 1.8 on average, with 16 too high, and several off by over threefold. A magnet counted by a quarter of the sum of its two spins' resistances. Without the 4 pairs that mix most in those samples the mean factor was 1.6. Where two pairs' measurements differ by over 75%, it ordered them rightly 83% of the time. Through a layer of h-BN it was many orders of magnitude under the one measurement, whose transferred sheet may not have been in clean contact. We found no usable measurement for a conducting liner, a residue or a compound's join. As a second code, SIESTA with TBtrans repeated 88 of our smaller junctions in PBEsol, on the same structures and by the same formula. Of those, 53 had a liner or residue, and 81 were drawn at random. It gave no result on 2 more. It hadn't finished 2 more. Our DFT code's whole resistance differed from SIESTA's by a median 1.9%, and by at most 17%.", "adhesion": "Works of adhesion missed our lab check, on 12 similar pairs, nearly all with Cu. Clean cells at 0 K differed from the measurements, most of which were made hot, by 99% of their size on average (10 too high).", "our_tests_of_these_stacks": "In 12 stacks, longer leads with refined k-points moved the resistance by under 4%, but by 9% through graphene. In eight, denser k-points moved the work by under 1%. The structure is far less sure. Nearly tied forms have differed twofold in resistance. In ten such joins a repeat of 1.6 to 2 times the area, with nearly the same amount, changed the resistance by a median 11% and by up to 33%. It changed the work by a median 11% and by up to 43%, except that the weakest join's doubled. Those changes include any misses of the searches. In 12 drawn at random, a search of twice the effort from another seed ended over 0.01 J/m² lower twice and higher twice, by up to 0.09 J/m² (about 4% of a typical work). ", "limits": "A join with foreign atoms is in the lowest form that was found with the conductors' faces free to rearrange, and not as a process would leave it. Leads of one conductor are aligned or twinned, so their clean join has no ordinary grain boundary and little or no resistance, whereas two conductors' has its own. The repeat is too small for wide islands. Semilocal functionals can make an oxide or a halide conduct too well."}, "layers_in_r²SCAN": {"lower Cu": {"crystal": "fcc", "surface_cells": 12, "principal_strains_in_the_plane_percent": [0.0, 0.0], "strain_along_the_normal_percent": 0.0}, "Cl": {"atoms": {"Cl": 2}, "atoms_per_nm2": 3.0, "range_of_their_heights_A": 0.0}, "upper Cu": {"crystal": "fcc", "surface_cells": 12, "principal_strains_in_the_plane_percent": [0.0, 0.0], "strain_along_the_normal_percent": 0.0, "least_angle_between_its_closest_rows_and_those_of_the_crystal_below_deg": 0, "orientation": "the lower lead's"}, "the_conductor's_atoms_at_the_join_beyond_two_perfect_faces": -3}, "resistance": {"by_method": {"r²SCAN": {"specific_resistance_fOhm_m2": 0.393, "conductance_per_fOhm_m2": 0.7754, "perfect_crystal's_ballistic_conductance_per_fOhm_m2": 1.12, "percent_of_channels_reflected": 30.5, "change_in_the_resistance_on_every_other_k_point_percent": 0.8}, "PBEsol": {"specific_resistance_fOhm_m2": 0.374, "conductance_per_fOhm_m2": 0.7871, "perfect_crystal's_ballistic_conductance_per_fOhm_m2": 1.11, "percent_of_channels_reflected": 29.4, "change_in_the_resistance_on_every_other_k_point_percent": 0.9}, "LAK": {"specific_resistance_fOhm_m2": 0.411, "conductance_per_fOhm_m2": 0.7661, "perfect_crystal's_ballistic_conductance_per_fOhm_m2": 1.12, "percent_of_channels_reflected": 31.5, "change_in_the_resistance_on_every_other_k_point_percent": 0.0}}, "range_across_methods_as_percent_of_their_mean": 9.4, "what_it_adds_to_a_via_of_10_by_10_nm_in_r²SCAN_ohm": 3.93}, "adhesion": {"the weakest cut": {"work_of_separation_J_m2": {"r²SCAN": 1.85, "PBEsol": 2.05, "RPBE": 1.1}, "Cl_atoms_on_each_half": {"lower": 2, "upper": 0}, "outer_layers_of_each_relaxed_half_ending_at_its_face": {"lower": "12 Cu / 9 Cu / 2 Cl", "upper": "12 Cu / 12 Cu / 12 Cu"}, "work_functions_of_the_parted_faces_in_r²SCAN_eV": {"lower half": 4.95, "upper half": 4.85}}}, "other_low_forms": [{"upper_lead's_orientation": "turned by 180° about the normal from the given form's", "r²SCAN_energy_over_the_given_form_J_m2": 0.005, "r²SCAN_specific_resistance_fOhm_m2": 0.458}, {"upper_lead's_orientation": "turned by 180° about the normal from the given form's", "r²SCAN_energy_over_the_given_form_J_m2": 0.022, "r²SCAN_specific_resistance_fOhm_m2": 0.441}], "bonds_and_charges_in_r²SCAN": {"Cl": {"its_atoms": {"Cl": {"atoms": 2, "mean_bader_charge_e": -0.59}}, "their_neighbours": {"Cl-Cl": {"shortest_A": 3.19}, "Cl-Cu": {"shortest_A": 2.34, "within_2.81_A": {"for_each_atom": 6.0, "mean_A": 2.5}}}, "the_leads'_atoms_that_it_touches_beyond_that_range": {"Cu": {"atoms": 12, "mean_bader_charge_e": 0.08}}}, "the leads' deeper relaxed planes": {"lower Cu": {"Cu": {"atoms": 20, "mean_bader_charge_e": 0.0}}, "upper Cu": {"Cu": {"atoms": 24, "mean_bader_charge_e": 0.0}}}, "net_bader_charge_e_per_nm2": {"Cl": -1.8}}, "notes": ["From the bottom up, the repeat's layers of atoms around the Cl are 12 Cu / 9 Cu + 2 Cl / 12 Cu / 12 Cu, with 2.1, 2.1 and 2.1 Å between their mean heights. The plane there that the fewest bonds between the leads' atoms cross has 71% as many as in the lower crystal, counting a bond as fading from 2.6 to 2.91 Å."], "structure": {"about": "The relaxed slab. Its first 24 atoms and its next 24 are perfect crystal, which the lower and the upper lead continue.", "cell_A": [[8.7585, 0.0, 0.0], [-4.3793, 7.5851, 0.0], [0.0, 0.0, 32.0]], "atoms_A": [["Cu", -2.92, 5.057, 8.564], ["Cu", 1.46, 0.0, 8.564], ["Cu", 1.46, 2.528, 8.564], ["Cu", 1.46, 5.057, 8.564], ["Cu", 5.839, 0.0, 8.564], ["Cu", 5.839, 2.528, 8.564], ["Cu", -0.73, 3.793, 8.564], ["Cu", -0.73, 6.321, 8.564], ["Cu", 3.649, 1.264, 8.564], ["Cu", 3.649, 3.793, 8.564], ["Cu", 3.649, 6.321, 8.564], ["Cu", -0.73, 1.264, 8.564], ["Cu", -3.649, 6.321, 6.5], ["Cu", 0.73, 1.264, 6.5], ["Cu", 0.73, 3.793, 6.5], ["Cu", 0.73, 6.321, 6.5], ["Cu", 5.109, 1.264, 6.5], ["Cu", 5.109, 3.793, 6.5], ["Cu", -1.46, 5.057, 6.5], ["Cu", 2.92, 0.0, 6.5], ["Cu", 2.92, 2.528, 6.5], ["Cu", 2.92, 5.057, 6.5], ["Cu", 7.299, 0.0, 6.5], ["Cu", -1.46, 2.528, 6.5], ["Cu", 2.189, 1.267, 23.138], ["Cu", 2.189, 3.795, 23.138], ["Cu", 2.189, 6.324, 23.138], ["Cu", 6.569, 1.267, 23.138], ["Cu", -2.19, 3.795, 23.138], ["Cu", -2.19, 6.324, 23.138], ["Cu", 4.379, 0.003, 23.138], ["Cu", 4.379, 2.531, 23.138], ["Cu", 4.379, 5.059, 23.138], ["Cu", 0.0, 0.003, 23.138], ["Cu", 0.0, 2.531, 23.138], ["Cu", 0.0, 5.059, 23.138], ["Cu", 2.919, 0.003, 25.202], ["Cu", 2.919, 2.531, 25.202], ["Cu", 2.919, 5.059, 25.202], ["Cu", 7.299, 0.003, 25.202], ["Cu", -1.46, 2.531, 25.202], ["Cu", -1.46, 5.059, 25.202], ["Cu", 0.73, 6.324, 25.202], ["Cu", 5.109, 1.267, 25.202], ["Cu", 5.109, 3.795, 25.202], ["Cu", -3.65, 6.324, 25.202], ["Cu", 0.73, 1.267, 25.202], ["Cu", 0.73, 3.795, 25.202], ["Cu", -0.731, 1.266, 14.815], ["Cu", -0.73, 3.85, 14.809], ["Cu", 5.965, 0.0, 14.804], ["Cu", 3.649, 6.266, 14.809], ["Cu", 1.33, 0.001, 14.817], ["Cu", 1.33, 2.53, 14.817], ["Cu", 1.46, 5.058, 14.809], ["Cu", 5.965, 2.531, 14.804], ["Cu", -2.92, 5.058, 14.809], ["Cu", -1.436, 2.532, 12.714], ["Cu", -1.463, 5.033, 12.693], ["Cu", 2.909, -0.003, 12.6], ["Cu", 2.909, 2.532, 12.6], ["Cu", 2.916, 5.082, 12.693], ["Cu", 7.323, -0.002, 12.714], ["Cu", 0.74, 1.265, 12.699], ["Cu", 0.731, 3.809, 12.72], ["Cu", 0.765, 6.302, 12.676], ["Cu", 5.176, 1.265, 12.64], ["Cu", 5.144, 3.813, 12.676], ["Cu", -3.648, 6.306, 12.72], ["Cu", -2.177, 3.781, 10.613], ["Cu", -2.191, 6.307, 10.618], ["Cu", 2.19, 1.264, 10.606], ["Cu", 2.188, 3.807, 10.618], ["Cu", 2.202, 6.333, 10.613], ["Cu", 6.604, 1.264, 10.618], ["Cu", 0.01, 2.533, 10.633], ["Cu", -0.001, 5.06, 10.633], ["Cu", 4.394, -0.001, 10.621], ["Cu", 4.394, 2.53, 10.621], ["Cu", 4.378, 5.054, 10.633], ["Cu", 0.01, -0.004, 10.633], ["Cu", 0.015, 5.031, 16.936], ["Cu", 4.405, 0.0, 17.058], ["Cu", 4.405, 2.533, 17.057], ["Cu", 4.394, 5.086, 16.936], ["Cu", 8.741, -0.001, 16.913], ["Cu", -0.018, 2.533, 16.913], ["Cu", 2.163, 3.816, 16.953], ["Cu", 2.197, 6.304, 16.905], ["Cu", 6.566, 1.266, 16.927], ["Cu", -2.182, 3.813, 16.905], ["Cu", -2.216, 6.301, 16.953], ["Cu", 2.122, 1.266, 16.993], ["Cu", 0.718, 3.781, 19.019], ["Cu", 0.735, 6.302, 19.023], ["Cu", 5.113, 1.266, 19.044], ["Cu", 5.114, 3.815, 19.023], ["Cu", -3.662, 6.337, 19.019], ["Cu", 0.691, 1.266, 19.016], ["Cu", 2.902, 2.529, 19.02], ["Cu", 2.922, 5.053, 18.998], ["Cu", 7.285, -0.004, 18.995], ["Cu", -1.473, 2.537, 18.995], ["Cu", -1.457, 5.065, 18.998], ["Cu", 2.902, 0.004, 19.02], ["Cu", 1.454, 2.526, 21.082], ["Cu", 1.46, 5.053, 21.077], ["Cu", 5.837, -0.001, 21.081], ["Cu", 5.837, 2.534, 21.081], ["Cu", -2.92, 5.065, 21.077], ["Cu", 1.454, 0.007, 21.082], ["Cu", 3.645, 1.267, 21.087], ["Cu", 3.647, 3.793, 21.083], ["Cu", 3.643, 6.32, 21.074], ["Cu", 8.015, 1.267, 21.077], ["Cu", -0.737, 3.798, 21.074], ["Cu", -0.732, 6.325, 21.083], ["Cl", 3.644, 2.862, 14.851], ["Cl", -0.735, 7.255, 14.851]]}, "run_times": ["r²SCAN relaxation of a bulk crystal, in our DFT code (1 atoms): 5 s on 8 vCPUs (AMD EPYC).", "r²SCAN relaxation of the bulk crystals on their common plane lattice, in our DFT code (1 atoms): 6 s on 8 vCPUs (AMD EPYC).", "search for the stack's forms with the learned potentials PET-MAD-XS and PET-MAD, 4 runs (119 to 120 atoms): 1,749 to 3,547 s each on 16 vCPUs (AMD EPYC).", "r²SCAN relaxation of the stack, in our DFT code, 14 runs (117 to 120 atoms): 15 to 29 s each on one H200.", "r²SCAN single point of a strained bulk crystal, in our DFT code (1 atoms): 15 s on 8 vCPUs (AMD EPYC).", "r²SCAN single point, in our DFT code, 5 runs (59 to 119 atoms): 25 to 75 s each on one H200.", "search for the weakest cut with the learned potentials PET-MAD-XS and PET-MAD, 2 runs (119 atoms): 251 to 285 s each on 16 vCPUs (AMD EPYC, Intel Xeon).", "r²SCAN relaxation of one of the parted halves, in our DFT code, 12 runs (48 to 71 atoms): 8 to 15 s each on one H200.", "PBEsol relaxation of a bulk crystal, in our DFT code (1 atoms): 5 s on 8 vCPUs (AMD EPYC).", "PBEsol single point, in our DFT code, 3 runs (59 to 119 atoms): 16 to 31 s each on one H200.", "RPBE relaxation of a bulk crystal, in our DFT code (1 atoms): 5 s on 8 vCPUs (AMD EPYC).", "RPBE single point, in our DFT code, 3 runs (59 to 119 atoms): 18 to 25 s each on one H200.", "r²SCAN transmission in our DFT code, 3 runs (239 atoms): 85 to 98 s each on one H200.", "PBEsol transmission in our DFT code (239 atoms): 81 s on one H200.", "LAK transmission in our DFT code (239 atoms): 128 s on one H200."]}